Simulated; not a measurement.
{"formula": "CsVP2S7", "space_group": "C2", "property": "electronic permittivity and Born charges", "method": {"name": "HSE06 perturbation theory, with the ions held, on the structure from r²SCAN, in its magnetic order", "program": "dft", "known_error": "In our tests of HSE06 on 15 magnetic insulators, beside four in which it gave no value or didn't finish, the electronic permittivity was typically 6% from the measured one, and no crystal's mean error was much over 10%, except in two compounds of Eu, whose values were 20 and 51% too high."}, "notes": ["The indices and the reflectance, at normal incidence, hold well below the gap and above the vibrations, and the polarisability is by Clausius and Mossotti's relation. A single permittivity is a mean over directions, and the single index and the reflectance follow from the mean electronic permittivity. The principal indices are listed lowest first, and the birefringence is their spread.", "Tensors have x along a and y in the plane of a and b, and a Born tensor is that of the atom at its site's listed position, with a row for each direction of the field. An element's sites are numbered in the structure's order.", "The structure's stability wasn't tested in HSE06.", "The remaining notes are on the crystal's structure and ground state.", "r²SCAN can choose the wrong magnetic order, or give one to a crystal that really has none."], "caution": "Some of these results are doubtful; see the notes after them.", "values": {"electronic_permittivity": 4.47, "refractive_index": 2.11, "principal_refractive_indices": [1.837, 2.161, 2.317], "birefringence": 0.48, "reflectance_below_the_gap": 0.128, "electronic_polarisability_Å3_per_formula_unit": 36.8, "electronic_permittivity_tensor": [[5.37, 0, 0.07], [0, 4.67, 0], [0.07, 0, 3.38]], "born_charges_e": [{"site": "Cs", "mean": 1.44, "tensor": [[1.36, 0, 0.01], [0, 1.2, 0], [-0.01, 0, 1.76]]}, {"site": "V", "mean": 2.93, "tensor": [[4.46, 0, 0.49], [0, 3.31, 0], [0, 0, 1.01]]}, {"site": "P", "mean": 2.72, "tensor": [[4.0, -0.34, -0.5], [-1.11, 2.89, 0.95], [0, 0.17, 1.27]]}, {"site": "S1", "mean": -1.34, "tensor": [[-2.44, 0, -0.26], [0, -1.02, 0], [-0.2, 0, -0.55]]}, {"site": "S2", "mean": -1.47, "tensor": [[-1.48, 0.98, -0.15], [0.87, -2.35, -0.2], [-0.12, -0.17, -0.59]]}, {"site": "S3", "mean": -1.35, "tensor": [[-2.11, -0.62, 0.13], [-0.52, -0.97, -0.12], [-0.03, -0.23, -0.96]]}, {"site": "S4", "mean": -1.42, "tensor": [[-2.1, -0.41, 0.4], [-0.69, -1.32, -0.13], [0.25, -0.09, -0.83]]}]}, "structure": {"cell": {"a": 8.649, "b": 9.667, "c": 6.937, "beta": 97.58}, "sites": [["Cs", "2a", 0, 0, 0], ["V", "2b", 0, 0.6051, 0.5], ["P", "4c", 0.1977, 0.2492, 0.5785], ["S", "2b", 0, 0.1166, 0.5], ["S", "4c", 0.132, 0.4215, 0.7095], ["S", "4c", 0.1614, 0.6317, 0.2326], ["S", "4c", 0.1895, 0.7666, 0.6596]], "relaxed_in": "r²SCAN", "starting_structure": "a measured one from the Crystallography Open Database"}, "ground_state": {"method": "r²SCAN", "program": "dft", "energy_above_hull_meV_per_atom": 0, "magnetic_order": "antiferromagnetic"}, "notes_on_the_results": {"notes": ["Where the gap without exact exchange is narrow or closed, as it is here, HSE06's electronic permittivity can be far off.", "The remaining notes are on the crystal's structure and ground state.", "Its volume ends 5% larger than in the measured structure from which it began, which is beyond the usual error.", "Without a U, the gap in r²SCAN of a compound with moments on an open d shell can be several times too narrow."]}, "run_times": {"this_property": ["HSE06 single point (22 atoms, 16 k-points, spin-polarised): 53 s on 16 vCPUs (Intel Xeon).", "HSE06 DFPT permittivity and Born charges with their ground state (22 atoms, 16 k-points, further k-points of its own for the field's response, spin-polarised): 7.4 min on 32 vCPUs (AMD EPYC).", "Together these used 4.2 vCPU-hours."]}}